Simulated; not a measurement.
{"formula": "Na3Al(HPO4)(PO4)(OH)", "space_group": "C2/m", "property": "Seebeck coefficient against doping and temperature", "of": {"carriers": "electrons"}, "method": {"name": "Boltzmann equation at a constant relaxation time, on r²SCAN's bands with spin–orbit coupling", "program": "The DFT code and BoltzTraP2 26.3.1", "known_error": "In our only tests with gaps over 1 eV in r²SCAN, on three oxides and TiCoSb, whose gaps reach 2.2 eV, it fell short of all 14 measured coefficients, typically by a third."}, "notes": ["BoltzTraP2 interpolated the bands from 93 k-points that symmetry leaves distinct, and misses further points near the edges by about 1 meV.", "Each mass is that of one parabolic band with as many electrons and the same conductivity or Seebeck coefficient.", "The values without an axis are for grains of all orientations side by side. In so low a symmetry the axes are the conductivity's principal ones, which are found anew at each doping and temperature.", "While one sign of carrier conducts, the coefficient depends on how the relaxation time changes with energy, and not on its length. The second set of values has scattering in proportion to the density of states, which in doped crystals missed measurements by more, nearly always falling short, and sometimes had the wrong sign.", "The highest power factor is sought among the dopings of 10¹⁷ to 10²¹ per cm³ that give the coefficient the carriers' own sign, and leave the Fermi level within 0.5 eV of the gap.", "Doping only moves the Fermi level in the static crystal's bands, which is crude at 10²¹ per cm³. Phonon drag and polarons are left out, and whether the crystal can be so doped or so heated isn't calculated.", "The remaining notes are on the crystal's structure and ground state.", "The gap in r²SCAN is typically 20 to 30% too narrow, by our tests."], "caution": "Some of these results are doubtful; see the notes after them.", "values": {"net_doping_per_cm3": [1e+18, 1e+19, 1e+20, 1e+21], "seebeck_coefficient_microvolt_per_K": {"300 K": [-411, -220, -72, null], "600 K": [-501, -305, -129, null], "900 K": [-554, -358, -172, null]}, "seebeck_coefficient_with_scattering_by_density_of_states_microvolt_per_K": {"300 K": [-362, -176, -47, null], "600 K": [-453, -259, -92, null], "900 K": [-505, -308, -129, null]}, "seebeck_coefficient_by_axis_microvolt_per_K": {"best conducting": {"300 K": [-411, -220, -72, null], "600 K": [-502, -306, -130, null], "900 K": [-555, -358, -173, null]}, "second": {"300 K": [-411, -220, -72, null], "600 K": [-501, -305, -129, null], "900 K": [-554, -357, -172, null]}, "third": {"300 K": [-411, -220, -71, null], "600 K": [-501, -305, -129, null], "900 K": [-554, -357, -172, null]}}, "conductivity_over_relaxation_time_1e18_per_ohm_m_s": {"300 K": [0.053, 0.52, 5.1, null], "600 K": [0.051, 0.51, 5.0, null], "900 K": [0.05, 0.5, 4.9, null]}, "conductivity_over_relaxation_time_by_axis_1e18_per_ohm_m_s": {"best conducting": {"300 K": [0.056, 0.56, 5.4, null], "600 K": [0.055, 0.55, 5.3, null], "900 K": [0.054, 0.53, 5.2, null]}, "second": {"300 K": [0.051, 0.51, 4.9, null], "600 K": [0.05, 0.5, 4.8, null], "900 K": [0.048, 0.48, 4.7, null]}, "third": {"300 K": [0.051, 0.51, 4.9, null], "600 K": [0.05, 0.5, 4.8, null], "900 K": [0.048, 0.48, 4.7, null]}}, "fermi_level_above_the_conduction_band_bottom_eV": {"300 K": [-0.06, 0.01, 0.14, null], "600 K": [-0.17, -0.05, 0.13, null], "900 K": [-0.31, -0.12, 0.1, null]}, "conductivity_mass_in_electron_masses": {"300 K": [0.53, 0.54, 0.55, null], "600 K": [0.55, 0.55, 0.56, null], "900 K": [0.56, 0.56, 0.58, null]}, "seebeck_mass_in_electron_masses": {"300 K": [0.53, 0.53, 0.53, null], "600 K": [0.53, 0.53, 0.54, null], "900 K": [0.54, 0.54, 0.54, null]}, "highest_power_factor_over_relaxation_time_1e10_W_per_m_K2_s": {"300 K": 3.0, "600 K": 8.4, "900 K": 15}, "doping_at_that_power_factor_per_cm3": {"300 K": 3e+19, "600 K": 9e+19, "900 K": 2e+20}, "seebeck_coefficient_at_that_power_factor_microvolt_per_K": {"300 K": -131, "600 K": -134, "900 K": -135}, "gap_of_these_bands_eV": 5.31}, "structure": {"cell": {"a": 15.23, "b": 7.046, "c": 7.018, "beta": 96.65}, "sites": [["Na", "4e", 0.25, 0.25, 0], ["Na", "4h", 0, 0.2349, 0.5], ["Na", "4i", 0.3874, 0, 0.7866], ["Al", "4f", 0.25, 0.25, 0.5], ["H", "4i", 0.0612, 0, 0.8971], ["H", "4i", 0.1916, 0, 0.6789], ["P", "4i", 0.1201, 0, 0.207], ["P", "4i", 0.3782, 0, 0.2752], ["O", "4i", 0.0264, 0, 0.2604], ["O", "4i", 0.1197, 0, 0.9791], ["O", "4i", 0.2414, 0, 0.6059], ["O", "4i", 0.3338, 0, 0.0697], ["O", "4i", 0.4781, 0, 0.2876], ["O", "8j", 0.1511, 0.321, 0.6163], ["O", "8j", 0.1715, 0.1799, 0.2733]], "relaxed_in": "r²SCAN", "starting_structure": "a calculated one from the Materials Project"}, "ground_state": {"method": "r²SCAN", "program": "dft", "energy_above_hull_meV_per_atom": 0, "magnetic_order": "none"}, "notes_on_the_results": {"notes": ["The bands have a gap of 5.31 eV, against a gap of 5.31 eV without spin–orbit coupling.", "Within 0.3 eV of their bottom, the conduction bands have minima at Γ (one valley).", "A null Seebeck coefficient at one doping is where the Fermi level would lie over 0.5 eV beyond the gap, which wasn't calculated."]}, "run_times": {"this_property": ["r²SCAN+SOC single point with band energies, 3 runs (34 atoms, 36 k-points): from 24 s (bands at 14 k-points) to 82 s (bands at 74 k-points) on 16 vCPUs, summing to 2.4 min.", "BoltzTraP2, band interpolation and Boltzmann transport (34 atoms, 10 bands, 93 irreducible k-points): 5 s on 4 vCPUs (Intel Xeon).", "BoltzTraP2, band interpolation and search for valleys (34 atoms, 10 bands, 93 irreducible k-points): 2 s on 4 vCPUs (Intel Xeon).", "Together these used 38 vCPU-minutes."]}}